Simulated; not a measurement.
{"formula": "SrGa2S4", "space_group": "Fddd", "property": "effective masses", "method": {"name": "r²SCAN without spin–orbit coupling or phonons, as the bare bands' conductivity masses, averaged over each edge's carriers at 300 K", "program": "The DFT code and BoltzTraP2 26.3.1", "known_error": "In our tests against HSE06 with spin–orbit coupling, r²SCAN's mean masses were 8% off for the electrons of 12 semiconductors and 13% off for the holes of nine, which were mostly too light."}, "notes": ["A carrier's mass is the harmonic mean over directions.", "The distance to the next band is the least at one k-point, among the states within 0.1 eV of the edge.", "Coordinates of k are in the reciprocal axes of the conventional cell.", "The remaining notes are on the crystal's structure and ground state.", "The gap in r²SCAN is typically 20 to 30% too narrow, by our tests."], "caution": "Some of these results are doubtful; see the notes after them.", "values": {"electron_mass_mₑ": 0.73, "electron_masses_by_direction_mₑ": {"along c": 0.47, "along a": 0.67, "along b": 2.0}, "electron_density_of_states_mass_mₑ": 1.1, "effective_density_of_conduction_states_at_300_K_per_cm3": 2.9e+19, "conduction_bottom_at": "Γ", "distance_to_the_next_conduction_band_eV": 0.27, "hole_mass_mₑ": 1.2, "hole_masses_by_direction_mₑ": {"along c": 0.59, "along a": 1.7, "along b": 3.4}, "hole_density_of_states_mass_mₑ": 2.2, "effective_density_of_valence_states_at_300_K_per_cm3": 8e+19, "valence_top_at": "near k = (0, 0.78, 0)", "distance_to_the_next_valence_band_eV": 0.0}, "structure": {"origin_choice": 2, "cell": {"a": 12.257, "b": 20.592, "c": 21.041}, "sites": [["Sr", "8a", 0.125, 0.125, 0.125], ["Sr", "8b", 0.125, 0.125, 0.625], ["Sr", "16g", 0.125, 0.125, 0.3733], ["Ga", "32h", 0.0858, 0.3037, 0.2498], ["Ga", "32h", 0.1235, 0.2627, 0.7505], ["S", "32h", 0.0011, 0, 0.9182], ["S", "32h", 0.0012, 0.2503, 0.6685], ["S", "32h", 0.0062, 0.3451, 0.499], ["S", "32h", 0.0149, 0.0773, 0.751]], "relaxed_in": "r²SCAN", "starting_structure": "a calculated one from the Materials Project"}, "ground_state": {"method": "r²SCAN", "program": "dft", "energy_above_hull_meV_per_atom": 0, "magnetic_order": "none"}, "notes_on_the_results": {"notes": ["HSE06 puts the conduction bottom near k = (0, 0.33, 0), so the electrons' masses may differ from these."]}, "run_times": {"this_property": ["r²SCAN single point with band energies, 7 runs (56 atoms, 2×2×2 k-mesh): from 17 s (bands at 2 k-points) to 7.3 min (bands at 320 k-points) on 16 vCPUs (AMD EPYC), summing to 23 min.", "BoltzTraP2, band interpolation and Boltzmann transport (56 atoms, 15 bands, 396 irreducible k-points): 7 s on 4 vCPUs (AMD EPYC).", "Together these used 6.2 vCPU-hours."]}}